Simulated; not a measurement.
{"formula": "Sc4SnGe2", "space_group": "I-42d", "property": "band gap", "method": {"name": "HSE06, without phonons or spin–orbit coupling, but for the values that name the coupling", "program": "dft", "known_error": "In our tests HSE06 closed several narrow gaps, of up to 0.3 eV, and an optical one of 0.75 eV. A zero can also be false where the real crystal has a lower symmetry."}, "values": {"band_gap_eV": 0.0, "band_gap_with_spin_orbit_eV": 0.0}, "structure": {"cell": {"a": 8.465, "c": 8.351}, "sites": [["Sc", "16e", 0.0709, 0.1745, 0.3133], ["Sn", "4a", 0, 0, 0], ["Ge", "8d", 0.3706, 0.25, 0.125]], "relaxed_in": "r²SCAN", "starting_structure": "a calculated one from the Alexandria database"}, "ground_state": {"method": "r²SCAN", "program": "dft", "energy_above_hull_meV_per_atom": 29, "band_gap_eV": 0.0, "band_gap_with_spin_orbit_eV": 0.0, "magnetic_order": "none"}, "notes_on_the_results": {"notes": ["The valence and conduction bands overlap, by at least 0.25 eV.", "When HSE06 is made self-consistent with spin–orbit coupling, any gap is still under 0.05 eV."]}, "run_times": {"this_property": ["HSE06 single point with band energies (14 atoms, 4×4×4 k-mesh, bands at 4 k-points): 77 s on 16 vCPUs (AMD EPYC).", "HSE06+SOC single point with band energies (14 atoms, 4×4×4 k-mesh, bands at 1 k-point): 4.3 min on 32 vCPUs (AMD EPYC).", "Together these used 2.6 vCPU-hours."]}}